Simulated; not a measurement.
{"property": "migration barrier of a dopant or an impurity", "host": "La2O3", "host_structure": "hexagonal", "guest": "Ti", "defect": "interstitial Ti", "charge": 4, "unpaired_electrons": 0, "choice_of_charge": "A rough first look in r²SCAN tried the charges +4, +3 and +2. This one was taken as the lowest of those over part of the gap. It needn't be the stable one at a given Fermi level.", "definition": "The highest point of the lowest path that was found on which the guest can travel without end in at least one direction, counted from the defect's lowest form (a form is a relaxed local minimum), at a fixed charge and spin. As for diffusion in equilibrium, the path needn't pass through that form, though a guest that starts there has to get out of it first. The guest may take a host atom's site while that atom stays beside it (within 3.3 Å for the lowest form, unless the path has a lower one, and about 4.7 Å on the way, or 0.3 Å more in the larger cell). It leaves out the energy to form the defect, and any trapping at others.", "method": "Plane-wave PAW DFT in our DFT code, on the host's r²SCAN lattice, with the supercell fixed and all atoms free. Forms were relaxed from many starts and joined by climbing-image elastic bands, in r²SCAN at 420 eV, in 90 sites with one mean-value k-point. The search then went on from its low forms and hops in 240 sites with the Γ point. In all it took 116 relaxations and 80 bands in r²SCAN. r²SCAN's barrier is from single points on the deciding structures, at 520 eV with one mean-value k-point. HSE06's adds to each of those the change from r²SCAN to HSE06 in the 90-site cell, where both relaxed the forms and the bands. HSE06 had no search of its own. The barrier has no spin polarisation. Single points at 420 eV, with the searches' k-points, then tested the lowest form and the highest saddle against r²SCAN's triplet and, if that lay under 2.5 eV above, against a start with opposite spins. Warnings about magnetism can come from those. A charged cell has a uniform background, and no correction, which would nearly cancel in a barrier. There is no zero-point, thermal, spin–orbit or added dispersion term.", "known_errors": "Against measured barriers of interstitials, r²SCAN missed 13 in covalent semiconductors, mostly silicon, by 0.11 eV on average (at worst 0.75 too low); 5 of H, Li and He in TiO₂, SnO₂ and In₂O₃ by 0.42 eV on average (at worst 1.15 too low); and 10 loosely measured ones, most in nitrides, by 0.43 eV on average (at worst 1.15 too low). HSE06 did about as well. None was of a halogen or in HfO₂, ZrO₂ or Al₂O₃, and a measured barrier can include trapping or be along a harder direction. The search can miss a lower form or path. A second one, with other random starts and twice the effort, moved 3 of 97 barriers by over 0.1 eV. VASP, on the same structures, came within 0.02 eV of 18 r²SCAN barriers of closed-shell defects in hosts with a gap, on average, and 0.11 at worst.", "doubts": ["Some of these results are doubtful; see the notes after them."], "migration_barrier_eV": {"r2SCAN": 1.02, "HSE06": 0.96}, "r2SCAN_barrier_is_for_travel": "within the (0 0 1) plane", "directions": {"about": "These are r²SCAN's as relaxed, and those by extent count from form A. Directions and planes are in the conventional cell, and stand for their equivalents, which together may span more dimensions than one path does. All but the lowest had a lighter search, and so are upper bounds.", "r2SCAN_barriers_by_extent_of_travel_eV": {"within the (0 0 1) plane": 1.02, "in all three dimensions": 2.41}}, "path": {"about": "Structures and energies here are r²SCAN's as relaxed, before the final single points, and energies count from form A. A letter stands for all of a form's copies by symmetry, and a hop may be taken either way. Up to five of the lowest forms are listed, with those on the path. Other atoms than those named may lie well off their sites.", "forms": {"A": {"r2SCAN_energy_eV": 0.0, "is": "Ti 1.0 Å from a site of O. Nearest to the guest are 4 O at 1.77 to 1.82 Å."}, "B": {"r2SCAN_energy_eV": 0.03, "is": "Ti between the sites. Nearest to the guest are 5 O at 1.79 to 1.99 Å."}, "C": {"r2SCAN_energy_eV": 0.15, "is": "Ti between the sites. Nearest to the guest are 4 O at 1.79 to 1.89 Å."}, "D": {"r2SCAN_energy_eV": 0.67, "is": "Ti between the sites. Nearest to the guest are 4 O at 1.79 to 1.83 Å."}, "E": {"r2SCAN_energy_eV": 0.81, "is": "Ti between the sites, with a displaced La atom 3.1 Å from it. Nearest to the guest are 5 O at 1.79 to 2.07 Å."}}, "hops": [{"hop": 1, "between": ["A", "B"], "largest_moves": "Ti by 2.0 Å", "r2SCAN_energies_along_it_eV": [0.0, 0.2, 0.62, 1.02, 0.86, 0.88, 0.57, 0.27, 0.16, 0.15, 0.03], "is_the_highest": true}], "a_sequence_of_hops_that_repeats": [1, 1], "at_the_highest_saddle": "Nearest to the guest are 4 O at 1.80 to 1.88 Å."}, "r2SCAN_as_relaxed_by_sites_in_the_supercell_eV": {"90": 1.14, "240": 1.02}, "structures": {"about": "The cells are the host's r²SCAN ones. The atoms are those within 4.5 Å of the guest, in Å from it, as r²SCAN relaxed them. The saddle needn't lie beside the lowest form.", "space_group": "P-3m1 (164)", "conventional_cell_ang": [[3.936, 0.0, 0.0], [-1.968, 3.408, 0.0], [0.0, 0.0, 6.124]], "supercell_ang": [[15.743, 0.0, 0.0], [-7.872, 13.634, 0.0], [0.0, 0.0, 18.372]], "lowest_form": ["Ti 0.00 0.00 0.00", "O 0.00 0.00 1.77", "O 0.00 1.71 -0.62", "O -1.48 -0.86 -0.62", "O 1.48 -0.86 -0.62", "La 0.00 0.00 -2.70", "La 2.18 -1.26 1.99", "La -2.18 -1.26 1.99", "La 0.00 2.52 1.99", "O 0.00 -2.32 -3.05", "O 2.01 1.16 -3.05", "O -2.01 1.16 -3.05", "O 2.01 -3.32 0.96", "O -2.01 -3.32 0.96", "O -3.88 -0.08 0.96", "O 3.88 -0.08 0.96", "O -1.87 3.40 0.96", "O 1.87 3.40 0.96", "O 0.00 -2.51 3.21", "O 2.18 1.26 3.21", "O -2.18 1.26 3.21", "La 1.94 -3.39 -1.47", "La -1.94 -3.39 -1.47", "La -3.91 0.01 -1.47", "La 3.91 0.01 -1.47", "La -1.96 3.38 -1.47", "La 1.96 3.38 -1.47"], "highest_saddle": ["Ti 0.00 0.00 0.00", "O -1.28 -1.10 -0.61", "O 0.14 -0.39 1.78", "O 1.48 -1.00 -0.50", "O 0.28 1.31 -1.32", "O -1.29 2.05 0.74", "La 0.28 -0.72 -2.69", "La 0.35 1.99 2.32", "La -1.90 -1.83 1.89", "La 2.23 -1.74 1.80", "O 2.04 2.78 0.94", "La -1.70 2.72 -1.58", "O -1.84 0.44 -3.22", "O -3.69 -0.68 0.92", "La 2.20 2.82 -1.52", "O -2.04 0.65 3.34", "O 2.36 0.37 -3.21", "La -3.70 -0.58 -1.53", "O 2.43 0.68 3.18", "O -3.67 1.67 -0.87", "O 4.09 -0.65 0.88", "La -3.61 1.62 1.58", "O 0.22 -3.02 -3.00", "O 0.20 -3.01 3.11", "O -1.78 -3.88 0.83", "La 4.11 -0.57 -1.53"]}, "notes_on_the_results": {"doubts": ["The lowest form's or the saddle's largest moves, in the smaller cell and then in HSE06, add up to over 0.8 Å, so HSE06's value is less sure."]}, "warnings_in_any_run_including_those_set_aside": {"cutoff_below_recommended": "The cutoff of 420 eV is below the recommended 500 eV.", "changed_orbitals": "An atom's p, d or f electrons moved to other orbitals or atoms between two SCF runs.", "neb_end_point": "The first end point has a residual force of 0.604 eV/Å, so the barrier from this end point is underestimated.", "lost_moment": "An atom or the cell lost its initial magnetic moment."}, "run_times": ["a first look at one charge, with several r²SCAN relaxations side by side, in our DFT code (91 atoms): 823 s on 16 vCPUs (AMD EPYC).", "a stretch of the search, which is many r²SCAN relaxations and elastic bands, in our DFT code, 4 runs (91 to 241 atoms): 3,740 to 6,843 s each on 16 vCPUs (AMD EPYC).", "r²SCAN single point, in our DFT code, 2 runs (91 atoms): 45 to 55 s each on 16 vCPUs (AMD EPYC).", "r²SCAN single point, at the higher cutoff and on the finer mesh, in our DFT code, 4 runs (241 atoms): 127 to 177 s each on 16 vCPUs (AMD EPYC).", "relaxations in r²SCAN and then in HSE06, in our DFT code, 3 runs (91 atoms): 117 to 153 s each on 16 vCPUs (AMD EPYC).", "elastic bands in r²SCAN and then in HSE06, with their ends' relaxations, in our DFT code (91 atoms): 946 s on 16 vCPUs (AMD EPYC).", "HSE06 single point, in our DFT code (91 atoms): 85 s on 16 vCPUs (AMD EPYC).", "r²SCAN single points that test a closed shell against spin-polarised states, in our DFT code, 3 runs (91 to 241 atoms): 105 to 454 s each on 16 vCPUs (AMD EPYC)."]}